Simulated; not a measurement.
{"formula": "ZrNi4Sn", "space_group": "F-43m", "property": "shifts of the vibrations at Γ with pressure", "method": {"name": "harmonic modes at Γ, from force constants by displacements in r²SCAN, in cells with 2% less and more volume, with the shape and atoms relaxed, in the same magnetic order", "program": "The DFT code, with our own scripts for the modes and their slopes", "known_error": "In our only test on a metal, Sb, the slope was nearly twice the measured one, while in 14 insulators without moments, half of 62 measured slopes, all under 10 cm⁻¹ per GPa, were met within 0.4."}, "notes": ["A Grüneisen parameter is −d ln ν/d ln V, and a slope is that times the frequency over the bulk modulus, both at zero pressure and 0 K.", "In our tests, two codes' Grüneisen parameters differed by up to 0.15 for lines above 170 cm⁻¹, and mostly by up to 0.4 for those from 90 to 150, and none under 90 was compared. For a line near 90 cm⁻¹ that pressure softens fast, they were −5.9 and −4.4.", "In our tests on 20 non-magnetic metals in r²SCAN, 1.5 times the k-points along each axis changed the highest line's Grüneisen parameter by 3% or less in 18, and by 10 and 14% in the other two.", "The k-points can move a metal's low modes far: in our tests a denser mesh raised one by half in one metal, and made a large imaginary one real in another.", "The values leave out spin–orbit coupling."], "caution": "Some of these results are doubtful; see the notes after them.", "structure": {"cell": {"a": 6.87}, "sites": [["Zr", "4a", 0, 0, 0], ["Ni", "16e", 0.6252, 0.6252, 0.6252], ["Sn", "4c", 0.25, 0.25, 0.25]], "relaxed_in": "r²SCAN", "starting_structure": "a calculated one from the Materials Project"}, "values": {"highest_mode_slope_cm-1_per_GPa": 4.2, "highest_mode_gruneisen_parameter": 2.19, "least_gruneisen_parameter_of_modes_from_50_cm-1": 1.5, "modes": [{"frequency_cm-1": 76, "symmetry": "T1", "allowed_in": "neither Raman nor infrared", "gruneisen_parameter": 1.5, "slope_cm-1_per_GPa": 0.6, "kinetic_energy_and_motion": "Ni 100%"}, {"frequency_cm-1": 120, "symmetry": "T2", "allowed_in": "Raman and infrared", "gruneisen_parameter": 3.1, "slope_cm-1_per_GPa": 2.0, "kinetic_energy_and_motion": "Ni 48%, Sn 37%, Zr 15%"}, {"frequency_cm-1": 175, "symmetry": "T2", "allowed_in": "Raman and infrared", "gruneisen_parameter": 2.27, "slope_cm-1_per_GPa": 2.2, "kinetic_energy_and_motion": "Zr 64%, Sn 35%"}, {"frequency_cm-1": 228, "symmetry": "E", "allowed_in": "Raman", "gruneisen_parameter": 2.07, "slope_cm-1_per_GPa": 2.6, "kinetic_energy_and_motion": "Ni 100%"}, {"frequency_cm-1": 272, "symmetry": "T2", "allowed_in": "Raman and infrared", "gruneisen_parameter": 2.04, "slope_cm-1_per_GPa": 3.1, "kinetic_energy_and_motion": "Ni 99%"}, {"frequency_cm-1": 347, "symmetry": "A1", "allowed_in": "Raman", "gruneisen_parameter": 2.19, "slope_cm-1_per_GPa": 4.2, "kinetic_energy_and_motion": "Ni 100%"}], "bulk_modulus_GPa": 180}, "ground_state": {"method": "r²SCAN", "program": "dft", "energy_above_hull_meV_per_atom": 29, "magnetic_order": "ferromagnetic"}, "notes_on_the_results": {"notes": ["If it's really a metal, free electrons largely hide the infrared lines.", "A separate calculation of its harmonic spectrum, by frozen waves, found no imaginary mode at its own wavevectors.", "The remaining notes are on the crystal's structure and ground state.", "DFT often gives a metal weak moments that the real one lacks, so this one's may not be real."]}, "run_times": {"this_property": ["r²SCAN relaxation in a fixed cell, 3 runs (6 atoms, 10×10×10 k-mesh, spin-polarised): from 10 s (1 step) to 13 s (3 steps) on 16 vCPUs (AMD EPYC), summing to 34 s.", "r²SCAN finite-difference Γ-point phonons with their ground state, 3 runs (6 atoms, 10×10×10 k-mesh, spin-polarised): 2.3 to 2.4 min each on 16 vCPUs (AMD EPYC), summing to 7.0 min.", "Together these used 2.0 vCPU-hours."]}}